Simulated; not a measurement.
{"material": "amorphous SiO₂/largely crystalline HfO₂ with an oxide layer of 75% Mo and 25% In", "family": "dipole layers between amorphous silica and largely crystalline hafnia", "design": {"dopant": "Mo", "codopant": "In", "share": 25}, "added_cations_1e14_per_cm2": {"In": 1.81, "Mo": 5.44}, "method": "Learned potentials made this structure. NEP89 quenched the two films, and PET-MAD relaxed them, and then, with every mass set to 25 u, melted the middle of the stack at 5000 K, held it at 3200 K for 4.5 ps, cooled it to 1400 K in 9 ps and then to 100 K, and relaxed it. r²SCAN at 500 eV (PAW, Γ point, dipole correction) then relaxed it for up to 12 steps, towards 0.12 eV/Å. Atoms tagged 0 stayed where the potentials put them, and those tagged 2 moved as one body. The undoped stacks' and crystalline oxides' values were calculated beforehand in the DFT code, with the same PAW files. A threshold shift is the vacuum step of a blank, which is the same stack with a layer of HfO₂, less this stack's.", "check_against_measurements": "This method missed its check: for six elements, differences between mean shifts were 0.32 V off, where 0.25 was allowed and predicting no change gives 0.44. That supports a large change's direction, and not its size. The other quantities are unchecked. No measured shift was compared for In. No measured shift was compared for Mo.", "limits": "There is no silicon channel, gate metal or fixed charge, and the layer was put at the interface by hand. The potentials have no explicit long-range electrostatics. PET-MAD's energies favour large dipoles more than r²SCAN's do, so it probably exaggerates differences between layers. The slab's free faces can set its gap. The melt's height is fixed by an assumed volume for each oxide, which the added thickness mostly repeats.", "note": "This is one small glass. Its step scatters from glass to glass by 0.6 to 1.2 V, depending on the layer, so only the mean of many is a prediction. A state's shares are as the DFT code divides it among the atoms, and another division would give other shares.", "zero_of_the_shifts": "The blank only adds HfO₂ to HfO₂, which should shift nothing, yet its vacuum step lies 0.26 ± 0.05 V from that of the stack with no layer, for an unknown cause. So the zero of these shifts is unsure by about that much, and those from the blank were mostly more negative than the measured ones.", "threshold_shift_of_all_cells_V": {"mean": -0.289, "standard_error": 0.073, "cells": 125, "mean_from_the_stack_with_no_layer": -0.028}, "left_out_of_the_mean_because": "the gap was under 0.2 eV", "r2SCAN": {"vacuum_step_hafnia_less_silica_eV": -2.836, "slab_gap_eV": 0.031, "highest_filled_state_shares": {"O": 0.94, "Si": 0.05, "Hf": 0.0, "In": 0.0, "Mo": 0.0}, "lowest_empty_state_shares": {"O": 0.36, "Si": 0.0, "Hf": 0.02, "In": 0.01, "Mo": 0.61}, "threshold_shift_V": 1.82, "largest_force_left_eV_per_angstrom": 0.099, "dopants": {"In": {"effective_coordination_number": 4.71, "oxygen_bond_angstrom": 2.106, "share_of_its_oxygens_on_Si": 0.11, "share_of_its_oxygens_on_Hf": 0.56}, "Mo": {"effective_coordination_number": 4.05, "oxygen_bond_angstrom": 1.793, "share_of_its_oxygens_on_Si": 0.17, "share_of_its_oxygens_on_Hf": 0.42}}, "Si_O_Si_bridges": 45, "oxygens_on_one_Si": 6, "O_O_bonds": 0}, "structure_from_the_learned_potentials": {"cell_angstrom": [10.5, 10.5, 31.0], "elements": "O Si O O O Si Si Si Si O O Si O O O O Si O O O O O O Si O Si O O O O O Si O O O O Si O O Si O O Si O Si Si O O O Si Si Si Si O Si Si O Si O O O Si Si O O O O O O O O O O Hf O O O Hf Hf Hf O O O Hf O O O O Hf Hf Hf Hf O Hf Hf O O O O O Hf Hf O O O Hf Hf Hf O O O O O O O Hf O O O O O O O Hf O O Hf Hf Hf O O Hf O O O O Hf O O O O O O Hf In In Mo O Mo Mo O O O O O O O O O O O Mo Mo O O O Mo O O O O O O", "tags": "10011101111111000001100011010111011110101011100001010001110100000111000122221112212121111111212211222121222122221112111221121212211122112211221211111111111111111111111111111", "positions_angstrom": [[6.062, 0.499, 11.173], [4.524, 10.298, 6.126], [1.972, 4.996, 6.672], [3.658, 0.129, 10.236], [2.973, 5.749, 11.204], [4.764, 3.386, 12.302], [3.104, 3.962, 7.242], [0.274, 9.52, 13.917], [7.533, 10.333, 11.279], [1.185, 8.746, 10.31], [3.419, 0.966, 16.912], [3.328, 8.872, 13.629], [4.033, 1.918, 12.234], [7.598, 4.307, 11.121], [4.598, 0.019, 7.764], [3.506, 0.895, 5.463], [0.924, 6.164, 7.137], [7.426, 4.479, 6.519], [9.435, 8.549, 8.836], [3.266, 7.281, 13.359], [10.414, 0.611, 13.752], [1.912, 10.171, 7.068], [0.801, 6.593, 8.706], [9.848, 1.529, 6.47], [1.884, 9.501, 13.736], [8.936, 7.859, 11.921], [3.828, 8.836, 5.902], [7.976, 0.205, 12.802], [4.62, 3.964, 6.575], [1.849, 3.133, 18.023], [4.684, 6.395, 9.391], [0.147, 7.75, 9.675], [3.237, 8.404, 8.42], [6.241, 2.987, 12.854], [9.993, 8.744, 12.74], [5.312, 6.888, 11.81], [4.488, 0.477, 11.594], [7.57, 10.186, 7.719], [8.122, 6.96, 13.028], [2.565, 8.672, 6.946], [8.063, 4.52, 13.829], [9.697, 3.078, 6.877], [7.701, 3.592, 12.532], [7.667, 8.705, 11.307], [5.721, 7.27, 10.238], [2.15, 1.126, 6.346], [9.974, 0.565, 7.783], [9.91, 5.659, 6.753], [6.497, 2.114, 7.106], [3.912, 5.142, 10.011], [7.138, 0.727, 6.536], [8.953, 1.219, 13.562], [8.919, 4.444, 7.225], [8.658, 4.427, 8.843], [4.135, 9.626, 9.049], [7.325, 4.883, 9.629], [5.418, 8.79, 9.745], [3.96, 6.16, 12.434], [6.092, 4.233, 8.721], [4.265, 9.782, 12.693], [2.488, 2.455, 7.242], [8.942, 10.105, 8.601], [6.124, 3.7, 7.178], [1.508, 7.546, 6.463], [8.492, 1.073, 5.691], [7.11, 6.488, 9.841], [8.513, 0.288, 10.061], [9.729, 6.981, 10.845], [3.309, 4.565, 8.707], [6.03, 0.002, 5.59], [0.724, 1.404, 5.613], [4.756, 3.975, 10.8], [3.569, 2.784, 23.719], [5.32, 3.901, 24.001], [0.073, 5.311, 23.519], [5.313, 5.272, 25.47], [1.832, 6.76, 21.72], [6.938, 0.226, 21.371], [7.078, 5.436, 21.39], [7.072, 1.318, 25.11], [7.07, 0.061, 23.528], [0.126, 1.828, 19.875], [1.818, 0.021, 25.482], [5.199, 2.932, 20.3], [7.067, 8.035, 23.711], [5.182, 8.921, 17.832], [1.879, 9.481, 21.754], [0.072, 9.513, 19.863], [1.95, 8.265, 19.985], [3.544, 0.351, 21.485], [4.684, 0.375, 18.343], [1.853, 2.945, 20.114], [3.558, 5.312, 23.519], [8.953, 3.029, 19.973], [8.823, 3.899, 24.003], [8.816, 5.274, 25.47], [1.862, 1.499, 21.602], [5.302, 4.224, 21.908], [8.825, 0.022, 25.48], [5.32, 0.022, 25.483], [5.317, 9.152, 24.01], [3.555, 5.661, 21.446], [3.566, 0.06, 23.526], [8.758, 6.689, 15.655], [0.072, 2.784, 23.721], [3.563, 6.563, 25.104], [1.82, 3.902, 24.007], [0.025, 0.366, 21.361], [0.071, 0.062, 23.522], [0.066, 8.036, 23.714], [5.323, 2.464, 25.53], [1.812, 7.715, 25.534], [3.552, 4.185, 20.073], [3.589, 7.017, 19.864], [5.272, 9.387, 21.854], [3.571, 1.315, 25.11], [4.28, 4.711, 13.184], [8.795, 6.604, 21.192], [5.414, 6.715, 21.663], [1.822, 2.464, 25.537], [5.318, 7.712, 25.532], [7.046, 3.8, 20.144], [6.565, 6.382, 19.454], [7.065, 6.565, 25.099], [8.616, 10.152, 17.47], [7.062, 5.31, 23.515], [5.323, 8.056, 20.155], [8.818, 9.152, 24.006], [0.072, 1.313, 25.11], [8.428, 2.356, 17.995], [1.697, 4.181, 21.808], [0.163, 5.614, 21.455], [7.074, 2.786, 23.716], [8.813, 7.714, 25.531], [8.815, 9.541, 21.9], [5.252, 1.516, 21.805], [1.816, 9.152, 24.007], [3.565, 8.035, 23.72], [1.87, 8.67, 18.079], [5.327, 6.52, 17.208], [1.816, 5.272, 25.481], [8.821, 2.465, 25.537], [8.938, 4.162, 21.814], [0.066, 6.566, 25.104], [0.174, 9.31, 17.245], [8.861, 8.346, 20.087], [5.419, 8.214, 16.122], [6.186, 0.983, 16.913], [7.937, 1.116, 16.842], [10.025, 5.909, 18.277], [6.983, 4.871, 16.183], [6.771, 9.103, 15.681], [8.446, 4.962, 18.31], [0.046, 4.394, 19.703], [3.566, 1.655, 19.676], [5.94, 6.836, 14.816], [9.317, 7.589, 18.075], [6.133, 1.166, 19.525], [0.474, 5.532, 16.957], [3.812, 9.62, 19.826], [8.92, 2.546, 12.649], [6.431, 5.217, 17.827], [7.626, 6.131, 14.563], [1.918, 2.776, 15.199], [7.014, 9.212, 19.953], [0.464, 0.918, 16.802], [1.897, 1.965, 16.674], [8.572, 1.446, 21.184], [5.432, 3.848, 18.176], [10.342, 8.914, 15.313], [0.537, 6.748, 19.672], [4.027, 8.87, 15.169], [8.361, 1.516, 15.095]]}, "structure_after_r2SCAN": {"cell_angstrom": [10.5, 10.5, 31.0], "elements": "O Si O O O Si Si Si Si O O Si O O O O Si O O O O O O Si O Si O O O O O Si O O O O Si O O Si O O Si O Si Si O O O Si Si Si Si O Si Si O Si O O O Si Si O O O O O O O O O O Hf O O O Hf Hf Hf O O O Hf O O O O Hf Hf Hf Hf O Hf Hf O O O O O Hf Hf O O O Hf Hf Hf O O O O O O O Hf O O O O O O O Hf O O Hf Hf Hf O O Hf O O O O Hf O O O O O O Hf In In Mo O Mo Mo O O O O O O O O O O O Mo Mo O O O Mo O O O O O O", "tags": "10011101111111000001100011010111011110101011100001010001110100000111000122221112212121111111212211222121222122221112111221121212211122112211221211111111111111111111111111111", "positions_angstrom": [[6.08, 0.474, 11.23], [4.524, 10.298, 6.126], [1.972, 4.996, 6.672], [3.68, 0.151, 10.227], [3.0, 5.767, 11.258], [4.78, 3.36, 12.292], [3.104, 3.962, 7.242], [0.319, 9.704, 13.896], [7.584, 10.393, 11.313], [1.222, 8.791, 10.259], [3.462, 1.607, 16.851], [3.374, 8.879, 13.676], [4.04, 1.897, 12.274], [7.56, 4.448, 11.143], [4.598, 0.019, 7.764], [3.506, 0.895, 5.463], [0.924, 6.164, 7.137], [7.426, 4.479, 6.519], [9.435, 8.549, 8.836], [3.38, 7.28, 13.444], [10.561, 0.805, 13.61], [1.912, 10.171, 7.068], [0.801, 6.593, 8.706], [9.848, 1.529, 6.47], [1.92, 9.478, 13.877], [9.052, 7.946, 11.943], [3.828, 8.836, 5.902], [8.094, 0.411, 12.775], [4.62, 3.964, 6.575], [1.82, 3.714, 17.978], [4.662, 6.382, 9.416], [0.184, 7.788, 9.65], [3.237, 8.404, 8.42], [6.276, 2.932, 12.765], [10.098, 8.862, 12.739], [5.367, 6.883, 11.811], [4.496, 0.47, 11.593], [7.57, 10.186, 7.719], [8.347, 6.988, 13.079], [2.565, 8.672, 6.946], [7.768, 4.61, 13.917], [9.697, 3.078, 6.877], [7.665, 3.714, 12.544], [7.737, 8.771, 11.434], [5.715, 7.269, 10.219], [2.15, 1.126, 6.346], [9.974, 0.565, 7.783], [9.91, 5.659, 6.753], [6.497, 2.114, 7.106], [3.884, 5.131, 10.029], [7.138, 0.727, 6.536], [9.089, 1.427, 13.502], [8.919, 4.444, 7.225], [8.658, 4.427, 8.843], [4.135, 9.626, 9.049], [7.323, 4.925, 9.603], [5.418, 8.793, 9.754], [4.026, 6.163, 12.462], [6.092, 4.233, 8.721], [4.236, 9.762, 12.66], [2.488, 2.455, 7.242], [8.942, 10.105, 8.601], [6.124, 3.7, 7.178], [1.508, 7.546, 6.463], [8.492, 1.073, 5.691], [7.114, 6.54, 9.774], [8.521, 0.301, 10.055], [9.794, 7.045, 10.863], [3.309, 4.565, 8.707], [6.03, 0.002, 5.59], [0.724, 1.404, 5.613], [4.705, 3.932, 10.789], [3.547, 3.491, 23.678], [5.297, 4.608, 23.959], [0.05, 6.018, 23.477], [5.29, 5.979, 25.428], [1.82, 7.438, 21.694], [6.926, 0.894, 21.317], [7.071, 6.12, 21.338], [7.05, 2.025, 25.069], [7.048, 0.768, 23.487], [0.097, 2.502, 19.832], [1.796, 0.729, 25.441], [5.161, 3.572, 20.255], [7.045, 8.742, 23.67], [5.171, 9.486, 17.824], [1.873, 10.157, 21.727], [0.078, 10.171, 19.855], [1.955, 8.943, 19.956], [3.528, 1.016, 21.434], [4.702, 0.971, 18.276], [1.844, 3.6, 20.078], [3.536, 6.019, 23.478], [8.971, 3.73, 19.85], [8.801, 4.607, 23.962], [8.794, 5.982, 25.429], [1.835, 2.169, 21.562], [5.332, 4.884, 21.848], [8.803, 0.729, 25.439], [5.298, 0.73, 25.442], [5.295, 9.86, 23.969], [3.542, 6.334, 21.413], [3.544, 0.767, 23.485], [8.956, 6.714, 15.717], [0.05, 3.492, 23.68], [3.541, 7.27, 25.063], [1.798, 4.609, 23.966], [-0.019, 1.048, 21.308], [0.049, 0.77, 23.481], [0.044, 8.744, 23.673], [5.301, 3.172, 25.489], [1.79, 8.422, 25.492], [3.525, 4.836, 20.067], [3.577, 7.666, 19.842], [5.247, 10.063, 21.815], [3.549, 2.022, 25.069], [4.364, 4.703, 13.19], [8.797, 7.306, 21.216], [5.394, 7.388, 21.658], [1.8, 3.172, 25.496], [5.295, 8.42, 25.491], [6.994, 4.525, 19.944], [6.601, 7.025, 19.483], [7.042, 7.272, 25.058], [8.666, 10.708, 17.593], [7.04, 6.018, 23.473], [5.317, 8.7, 20.124], [8.796, 9.86, 23.965], [0.05, 2.021, 25.069], [8.435, 2.925, 17.896], [1.681, 4.856, 21.797], [0.157, 6.296, 21.419], [7.052, 3.493, 23.675], [8.791, 8.422, 25.49], [8.792, 10.239, 21.85], [5.235, 2.182, 21.771], [1.793, 9.86, 23.966], [3.543, 8.743, 23.679], [1.881, 9.315, 18.05], [5.525, 6.999, 17.272], [1.794, 5.98, 25.44], [8.799, 3.172, 25.496], [8.883, 4.829, 21.721], [0.043, 7.274, 25.063], [0.177, 9.852, 17.169], [8.857, 8.99, 20.0], [5.551, 8.586, 16.215], [6.25, 1.453, 16.848], [8.001, 1.597, 16.808], [10.133, 6.542, 18.21], [7.026, 5.184, 16.357], [6.902, 9.482, 15.785], [8.573, 5.496, 18.374], [0.131, 5.052, 19.683], [3.548, 2.296, 19.64], [6.193, 7.195, 14.876], [9.317, 8.183, 18.007], [6.098, 1.794, 19.482], [0.744, 6.236, 17.006], [3.8, 10.267, 19.788], [8.997, 2.806, 12.675], [6.532, 5.595, 17.977], [7.741, 6.299, 14.621], [1.862, 3.377, 15.168], [7.003, 9.852, 19.929], [0.504, 1.451, 16.75], [1.902, 2.549, 16.63], [8.512, 2.144, 21.071], [5.309, 4.363, 18.175], [10.206, 9.312, 15.31], [0.514, 7.437, 19.652], [4.145, 9.035, 15.169], [8.529, 1.744, 15.059]]}, "run_times": ["melt and quench of 2 cells with the learned potential PET-MAD, 64 runs (173 atoms): 3,303 to 6,552 s each on 4 vCPUs (AMD EPYC).", "r²SCAN relaxation, 128 runs (173 atoms): 122 to 1,024 s each on 16 vCPUs (AMD EPYC, Intel Xeon).", "HSE06 single point, 3 runs (173 atoms): 577 to 1,211 s each on 16 vCPUs (AMD EPYC, Intel Xeon)."]}